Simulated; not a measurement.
{"formula": "Rb3Nb2AsSe11", "space_group": "Cc", "property": "relaxed structure and ground state", "method": {"name": "BLYP", "program": "dft", "in_general": "The crystal is relaxed with density functional theory in a plane-wave PAW code, using BLYP, a GGA functional, with spin. DFT starts from a learned potential's guess (PET-MAD or PET-OMat) where that lies near the starting structure, and from the starting structure too where the guess goes far. A few collinear magnetic orders are tried wherever a moment survives, and the relaxation keeps the starting symmetry unless such an order lowers it. All this is at 0 K, for perfectly ordered crystals, without zero-point energy, spin–orbit coupling, a Hubbard U or long-range dispersion forces."}, "structure": {"cell": {"a": 16.046, "b": 14.471, "c": 10.61, "beta": 97.91}, "sites": [["Rb", "4a", 0, 0.0711, 0], ["Rb", "4a", 0.1256, 0.4085, 0.7557], ["Rb", "4a", 0.251, 0.0691, 0.6493], ["Nb", "4a", 0.2015, 0.229, 0.2708], ["Nb", "4a", 0.3927, 0.2955, 0.0963], ["As", "4a", 0.4651, 0.1513, 0.8402], ["Se", "4a", 0.0334, 0.1633, 0.6791], ["Se", "4a", 0.1034, 0.2933, 0.0725], ["Se", "4a", 0.1185, 0.3496, 0.4088], ["Se", "4a", 0.1391, 0.0878, 0.3277], ["Se", "4a", 0.2209, 0.199, 0.0273], ["Se", "4a", 0.3091, 0.4471, 0.0207], ["Se", "4a", 0.3064, 0.4004, 0.2375], ["Se", "4a", 0.3159, 0.2629, 0.4724], ["Se", "4a", 0.3668, 0.1777, 0.3017], ["Se", "4a", 0.4067, 0.3051, 0.8476], ["Se", "4a", 0.4127, 0.1102, 0.0434]], "relaxed_in": "BLYP", "starting_structure": "a measured one from the Crystallography Open Database", "before_relaxation": {"space_group": "Cc", "cell": {"a": 15.111, "b": 13.242, "c": 10.041, "beta": 99.77}, "sites": [["Rb", "4a", 0, 0.0679, 0], ["Rb", "4a", 0.1149, 0.4234, 0.7541], ["Rb", "4a", 0.2502, 0.0785, 0.6734], ["Nb", "4a", 0.2013, 0.2259, 0.2726], ["Nb", "4a", 0.3851, 0.2929, 0.0881], ["As", "4a", 0.4683, 0.157, 0.822], ["Se", "4a", 0.0344, 0.1689, 0.6731], ["Se", "4a", 0.0906, 0.3072, 0.0764], ["Se", "4a", 0.1208, 0.3407, 0.4305], ["Se", "4a", 0.131, 0.0796, 0.3308], ["Se", "4a", 0.2054, 0.2043, 0.0143], ["Se", "4a", 0.2986, 0.4602, 0.025], ["Se", "4a", 0.3064, 0.4039, 0.2467], ["Se", "4a", 0.3319, 0.2492, 0.4788], ["Se", "4a", 0.3697, 0.1599, 0.2932], ["Se", "4a", 0.3976, 0.3171, 0.8299], ["Se", "4a", 0.4001, 0.0993, 0.0108]]}}, "values": {"volume_Å3_per_atom": 35.89, "density_g_per_cm3": 3.77, "formation_energy_eV_per_atom": -0.774, "band_gap_eV": 1.21, "least_direct_gap_eV": 1.28, "magnetic_order": "none"}, "measured": ["Measured at an unlisted temperature: a = 15.111 Å, b = 13.242 Å, c = 10.041 Å and β = 99.77° (Do and Kanatzidis, Journal of Alloys and Compounds 381, 41, 2004; COD 1536471). The relaxed volume is 23.2% larger. In the measured cell, the relaxed fractional coordinates put the farthest atom 0.35 Å from its measured place. One Rb atom's nearest As in the measured crystal lies at 3.93 Å, and in the relaxed one those two lie 4.52 Å apart. One Se atom's nearest Se in the measured crystal lies at 2.33 Å, and in the relaxed one those two lie 2.40 Å apart. Either the calculation or the measurement may be at fault, since published coordinates are often much less sure than the cell."], "notes_on_the_results": {"notes": ["Relaxed Rb₃Nb₂AsSe₁₁: space group Cc, 34 atoms in the primitive cell, 35.89 Å³ per atom, 3.77 g/cm³", "Neighbours: Rb1 has 9 Se at 3.58 to 3.97 Å [1 more Se at 4.36 Å]. Rb2 has 9 Se at 3.76 to 4.43 Å [3 more Se at 4.61 to 4.73 Å]. Rb3 has 7 Se at 3.59 to 4.24 Å and 1 As at 3.92 Å [4 more Se at 4.52 to 4.65 Å]. Nb1 has 7 Se at 2.39 to 3.04 Å [distorted NbSe₇ pentagonal bipyramid]. Nb2 has 7 Se at 2.38 to 3.09 Å [distorted NbSe₇ pentagonal bipyramid]. As has 3 Se (1 at 2.42, 1 at 2.47 and 1 at 2.49 Å) and 1 Rb at 3.92 Å. Se1 and Se4 have 1 Nb at 2.38 to 2.39 Å and 4 Rb at 3.59 to 3.89 Å. Se2, Se6 and Se8 have 1 Se at 2.40 to 2.43 Å, 1 Nb at 2.62 to 2.66 Å (Se–Se–Nb 63 to 65°) and 2 Rb at 3.58 to 3.82 Å. Se3 and Se11 have 1 As at 2.47 to 2.49 Å, 1 Nb at 2.74 to 2.77 Å (As–Se–Nb 90 to 112°) and 2 Rb at 3.76 to 3.94 Å. Se5 has 1 Se at 2.43 Å, 2 Nb at 2.68 and 3.09 Å and 3 Rb (1 at 3.97, 1 at 4.10 and 1 at 4.32 Å). Se7 has 1 Se at 2.40 Å, 2 Nb at 2.65 and 3.04 Å and 2 Rb at 3.90 and 4.03 Å. Se9 has 1 Se at 2.42 Å, 2 Nb at 2.73 and 2.84 Å and 2 Rb at 4.24 and 4.43 Å. Se10 has 1 As at 2.42 Å and 1 Nb at 2.68 Å (As–Se–Nb 94°). The shortest Nb–Nb distance is 3.91 Å.", "Formation energy: −0.774 eV per atom, from bcc Rb (space group Im-3m), bcc Nb (space group Im-3m), grey As (space group R-3m) and trigonal Se (space group P3_121).", "Magnetism: no moments survive from a start with parallel spins.", "Band gap (BLYP): 1.21 eV, indirect, from Γ to the zone-boundary point k = (1, 0, −0.5). The least direct gap is 1.28 eV, at a point near k = (0.83, 0.08, −0.47). Here k is in the reciprocal axes of the conventional cell."]}, "run_times": {"this_calculation": ["The learned potential PET-MAD, first guess at the structure, which DFT may not use (34 atoms): 11 s on 4 vCPUs (AMD EPYC).", "BLYP single point (34 atoms, 12 k-points, spin-polarised): 34 s on 16 vCPUs (Intel Xeon).", "BLYP relaxation, 3 runs (34 atoms): from 32 s (36 k-points, 2 steps) to 84 s (12 k-points, 12 steps) on 16 vCPUs, summing to 2.6 min.", "BLYP single point with band energies, 4 runs (34 atoms, 12 k-points): from 22 s (bands at 15 k-points) to 49 s (bands at 26 k-points) on 16 vCPUs, summing to 2.3 min.", "Together these used 88 vCPU-minutes."]}}